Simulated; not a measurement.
{"formula": "Cu3In2Cr4Se12", "space_group": "C2/m", "property": "Bader charges", "method": {"name": "r²SCAN, with Bader's analysis of the density", "program": "our DFT code", "known_error": "In our tests on over 100 crystals, our DFT code's and VASP's mean charges of an element differed by 0.01 e in the median, and by about 0.3 e at most, in perchlorates, where our DFT code's match a calculation with all the electrons."}, "notes": ["Sites are numbered by element in the order of the structure's list, and are given only where an element's atoms differ by 0.05 e or more.", "A Bader charge is not an oxidation state: in a salt it's usually smaller, and in an alloy it also counts how the atoms share the space.", "Our own script averages the atoms' charges, and gives any maximum of the density on a bond between two like atoms of a non-metal or metalloid to those atoms.", "Electrons between the atoms, as in an electride, count as an atom's unless the density has a maximum there.", "The remaining notes are on the crystal's structure and ground state.", "Without a U, r²SCAN can turn an insulating sulfide or selenide with moments into a metal, as r²SCAN did GaV₄S₈ in our tests, though most such metals had no gap in HSE06 either.", "r²SCAN can give a metal moments that are too large, or that the real one lacks, and can choose the wrong order."], "caution": "The crystal's structure or ground state is in some doubt; see the notes after the results.", "values": {"mean_charges_e": {"Cu": 0.52, "In": 1.21, "Cr": 1.26, "Se": -0.75}, "charges_of_unlike_sites_e": {"Se1": -0.75, "Se2": -0.78, "Se3": -0.79, "Se4": -0.76, "Se5": -0.74, "Se6": -0.78, "Se7": -0.74, "Se8": -0.73, "Se9": -0.74}, "mean_basin_volumes_Å3": {"Cu": 15.4, "In": 16.1, "Cr": 10.8, "Se": 27.3}}, "structure": {"cell": {"a": 12.949, "b": 7.415, "c": 18.691, "beta": 89.99}, "sites": [["Cu", "4i", 0.1658, 0, 0.2094], ["Cu", "4i", 0.1671, 0, 0.46], ["Cu", "4i", 0.4991, 0, 0.8698], ["In", "2a", 0, 0, 0], ["In", "2d", 0, 0.5, 0.5], ["In", "4i", 0.1709, 0, 0.8318], ["Cr", "4e", 0.25, 0.25, 0], ["Cr", "4i", 0.3332, 0, 0.6646], ["Cr", "8j", 0.0832, 0.2494, 0.6654], ["Se", "4i", 0.0055, 0, 0.7412], ["Se", "4i", 0.1669, 0, 0.5904], ["Se", "4i", 0.1759, 0, 0.0793], ["Se", "4i", 0.3308, 0, 0.9248], ["Se", "4i", 0.3374, 0, 0.4091], ["Se", "4i", 0.4986, 0, 0.7397], ["Se", "8j", 0.0808, 0.2548, 0.4089], ["Se", "8j", 0.0934, 0.2553, 0.9195], ["Se", "8j", 0.2484, 0.2441, 0.7389]], "relaxed_in": "r²SCAN", "starting_structure": "a calculated one from the Materials Project"}, "ground_state": {"method": "r²SCAN", "program": "our DFT code", "energy_above_hull_meV_per_atom": 50, "magnetic_order": "ferromagnetic", "kind_of_order_is_decided_in_this_method": false}, "notes_on_the_results": {"notes": ["The remaining notes are on the crystal's structure and ground state.", "The magnetic order is undecided, since the lowest states are too close to rank with confidence.", "The ground state's Fermi level lies about 0.6 eV below a gap of about 0.5 eV, with 6 holes between them for every 42 atoms."]}, "run_times": {"this_property": ["Our DFT code, r²SCAN single point with Bader charges (42 atoms, 120 k-points, spin-polarised): 15 min on 16 vCPUs (Intel Xeon)."]}}